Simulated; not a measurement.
{"formula": "C8H20Cl4CuN2O4", "space_group": "P2_1/c", "property": "electric field gradients and quadrupole couplings", "method": {"name": "r²SCAN+rVV10", "program": "dft", "known_error": "In our tests on 74 crystals, none a known magnet or with a U, 83 quadrupole couplings lay typically 10% from the measured ones, but small ones can be far off, and in four salts with nearly degenerate d orbitals Fe's Mössbauer splittings were mostly 1.6 to 3 times too large."}, "notes": ["The gradients are for atoms at rest. Vzz is the tensor's principal value of largest size. A coupling is the size of eQVzz/h, for the isotope's tabulated quadrupole moment Q (Stone, IAEA, INDC(NDS)-0833, 2021). A site's number counts its element's sites in the structure's order.", "The gradients are those of the magnetic state, whose order, uneven filling of the orbitals or slight distortion can give a site a gradient or an asymmetry that the structure's symmetry forbids. Where it makes a site's atoms differ, the largest is given. An NQR line leaves out the hyperfine field of that order, which would split it.", "Our tests had no ²H, and no ¹⁴N in a molecule. Where water or a CH₃, NH₃ or NH₄ group turns, a measured coupling is an average, and can be far smaller.", "The remaining notes are on the crystal's structure and ground state.", "r²SCAN binds monovalent Cu in halides too weakly against divalent Cu and the metal, by 0.3 to 0.5 eV for each Cu atom in our tests against measurement. So it makes the real CuCl, CuBr and CuI unstable, and halides with less Cu too stable.", "Without a U, the gap in r²SCAN+rVV10 of a compound with moments on an open d shell can be several times too narrow.", "r²SCAN+rVV10 can choose the wrong magnetic order, or give one to a crystal that really has none."], "caution": "Some of these results are doubtful; see the notes after them.", "values": {"sites": {"N": {"Vzz_1e21_V_per_m2": 2.03, "asymmetry": 0.23, "isotope": "14N", "quadrupole_coupling_size_MHz": 1.01, "highest_NQR_line_MHz": 0.811}, "H1": {"Vzz_1e21_V_per_m2": 3.01, "asymmetry": 0.04, "isotope": "2H", "quadrupole_coupling_size_MHz": 0.208, "highest_NQR_line_MHz": 0.158}, "H2": {"Vzz_1e21_V_per_m2": 2.76, "asymmetry": 0.04, "isotope": "2H", "quadrupole_coupling_size_MHz": 0.191, "highest_NQR_line_MHz": 0.145}, "H3": {"Vzz_1e21_V_per_m2": 2.64, "asymmetry": 0.03, "isotope": "2H", "quadrupole_coupling_size_MHz": 0.182, "highest_NQR_line_MHz": 0.138}, "H4": {"Vzz_1e21_V_per_m2": 2.63, "asymmetry": 0.07, "isotope": "2H", "quadrupole_coupling_size_MHz": 0.182, "highest_NQR_line_MHz": 0.14}, "H5": {"Vzz_1e21_V_per_m2": 2.7, "asymmetry": 0.07, "isotope": "2H", "quadrupole_coupling_size_MHz": 0.186, "highest_NQR_line_MHz": 0.143}, "H6": {"Vzz_1e21_V_per_m2": 2.66, "asymmetry": 0.05, "isotope": "2H", "quadrupole_coupling_size_MHz": 0.184, "highest_NQR_line_MHz": 0.14}, "H7": {"Vzz_1e21_V_per_m2": 2.71, "asymmetry": 0.04, "isotope": "2H", "quadrupole_coupling_size_MHz": 0.187, "highest_NQR_line_MHz": 0.142}, "H8": {"Vzz_1e21_V_per_m2": 2.65, "asymmetry": 0.04, "isotope": "2H", "quadrupole_coupling_size_MHz": 0.183, "highest_NQR_line_MHz": 0.139}, "H9": {"Vzz_1e21_V_per_m2": 2.65, "asymmetry": 0.04, "isotope": "2H", "quadrupole_coupling_size_MHz": 0.183, "highest_NQR_line_MHz": 0.14}, "H10": {"Vzz_1e21_V_per_m2": 2.17, "asymmetry": 0.16, "isotope": "2H", "quadrupole_coupling_size_MHz": 0.15, "highest_NQR_line_MHz": 0.119}, "Cu": {"Vzz_1e21_V_per_m2": -10.1, "asymmetry": 0.04, "Vzz_axis": "at 90° to its shortest bond (to Cl)", "isotope": "63Cu", "quadrupole_coupling_size_MHz": 53.6, "highest_NQR_line_MHz": 26.8}, "C1": {"Vzz_1e21_V_per_m2": 3.71, "asymmetry": 0.21}, "C2": {"Vzz_1e21_V_per_m2": -1.03, "asymmetry": 0.82}, "C3": {"Vzz_1e21_V_per_m2": 0.81, "asymmetry": 0.35}, "C4": {"Vzz_1e21_V_per_m2": 4.17, "asymmetry": 0.83}, "O1": {"Vzz_1e21_V_per_m2": -13.4, "asymmetry": 0.29, "isotope": "17O", "quadrupole_coupling_size_MHz": 8.26, "highest_NQR_line_MHz": 2.44}, "O2": {"Vzz_1e21_V_per_m2": 12.2, "asymmetry": 0.15, "isotope": "17O", "quadrupole_coupling_size_MHz": 7.58, "highest_NQR_line_MHz": 2.26}, "Cl1": {"Vzz_1e21_V_per_m2": 13.1, "asymmetry": 0.28, "isotope": "35Cl", "quadrupole_coupling_size_MHz": 25.9, "highest_NQR_line_MHz": 13.1}, "Cl2": {"Vzz_1e21_V_per_m2": 11.8, "asymmetry": 0.37, "isotope": "35Cl", "quadrupole_coupling_size_MHz": 23.3, "highest_NQR_line_MHz": 11.9}}}, "structure": {"cell": {"a": 14.91, "b": 7.002, "c": 7.5, "beta": 89.51}, "sites": [["N", "4e", 0.1417, 0.0232, 0.4774], ["H", "4e", 0.1078, 0.504, 0.8614], ["H", "4e", 0.1085, 0.5487, 0.0788], ["H", "4e", 0.1376, 0.1688, 0.502], ["H", "4e", 0.2363, 0.6914, 0.9372], ["H", "4e", 0.2648, 0.0341, 0.344], ["H", "4e", 0.2514, 0.5457, 0.2453], ["H", "4e", 0.2887, 0.1669, 0.6469], ["H", "4e", 0.3814, 0.7216, 0.0976], ["H", "4e", 0.4207, -0.0047, 0.5119], ["H", "4e", 0.4525, 0.0729, 0.0998], ["Cu", "2a", 0, 0, 0], ["C", "4e", 0.2368, 0.5376, 0.9611], ["C", "4e", 0.2871, 0.0118, 0.6295], ["C", "4e", 0.3818, 0.5669, 0.1221], ["C", "4e", 0.4328, 0.5361, 0.2907], ["O", "4e", 0.3992, 0.0365, 0.9248], ["O", "4e", 0.4837, 0.0975, 0.2174], ["Cl", "4e", 0.0198, 0.7107, 0.2686], ["Cl", "4e", 0.1528, 0.0288, 0.0286]], "relaxed_in": "r²SCAN+rVV10", "starting_structure": "a measured one from the Crystallography Open Database"}, "ground_state": {"method": "r²SCAN+rVV10", "program": "dft", "energy_above_hull_meV_per_atom": 95, "magnetic_order": "ferromagnetic", "kind_of_order_is_decided_in_this_method": false}, "notes_on_the_results": {"notes": ["Among the atoms of Cu, Vzz lies along 2 different directions.", "By Löwdin's projections, Cu's d orbitals hold 9.43 electrons, and dxy + dx²−y² − (dxz + dyz)/2 − dz² is −0.47, with z along the axis of Vzz. These counts move charge from anions to cations, so they compare only between sites with like neighbours, and to about 0.03 electron. A positive imbalance makes Vzz more positive, but uneven p orbitals, which aren't counted, often outweigh it.", "Where the asymmetry is near 1, Vzz's sign and axis say little.", "The remaining notes are on the crystal's structure and ground state.", "Its volume ends 5% smaller than in the measured structure from which it began. The calculation leaves out thermal and zero-point expansion.", "The magnetic order is undecided, since the lowest states are too close to rank with confidence."]}, "run_times": {"this_property": ["r²SCAN+rVV10 single point with electric field gradients (78 atoms, 48 k-points, spin-polarised): 2.3 min on 16 vCPUs (Intel Xeon).", "r²SCAN+rVV10 single point (78 atoms, 48 k-points, spin-polarised): 2.4 min on 16 vCPUs (Intel Xeon).", "Together these used 74 vCPU-minutes."]}}